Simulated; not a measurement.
{"formula": "Au8Zn2Sb", "space_group": "C2/m", "property": "optical response and colour of a metal", "method": {"name": "r²SCAN", "program": "dft", "known_error": "In our tests on 21 metals, its reflectance near 633 nm missed the measured one by 4 percentage points in the median, but by 19 to 28 in copper, TiN and AuAl₂, and in an earlier test by 38 in VN."}, "notes": ["The spectrum is that of independent particles, without local fields or spin–orbit coupling. The free electrons' damping isn't calculated, but taken as 0.1 eV. The transitions between bands are smeared by 0.1 eV, and their lifetimes, which would smooth peaks and dips, are left out.", "A reflectance is a flat surface's at normal incidence, and the colour is that of its mirror reflection in daylight. They and ε are means over polarisations. The film is free-standing and has that mean ε, and the sunlight is AM1.5G. The sphere is far smaller than the wavelength, and a value for a range is a mean over photon energy.", "r²SCAN puts the filled d bands of Au too high, so any transitions from them begin too low, in a true metal by some tenths of an eV.", "The lowest plasmon is taken as the first energy at which ε₁ rises through zero with an ε₂ under 2, or under 5 if that zero is sharp."], "structure": {"cell": {"a": 15.858, "b": 3.885, "c": 6.624, "beta": 105.1}, "sites": [["Au", "4i", 0.098, 0, 0.4557], ["Au", "4i", 0.1767, 0, 0.9368], ["Au", "4i", 0.3258, 0, 0.7448], ["Au", "4i", 0.4557, 0, 0.2798], ["Zn", "4i", 0.2921, 0, 0.3316], ["Sb", "2a", 0, 0, 0]], "relaxed_in": "r²SCAN", "starting_structure": "a calculated one from the Alexandria database"}, "values": {"unscreened_plasma_energy_of_free_electrons_eV": 5.77, "least_unscreened_plasma_energy_over_polarisations_eV": 5.71, "polarisation_of_plasmon_and_onset": "none, as they are those of the mean ε", "lowest_plasmon_eV": null, "interband_onset_eV": null, "reflectance_percent": {"450 nm": 68, "550 nm": 71, "633 nm": 73, "650 nm": 73}, "permittivity_at_633_nm": {"ε1": -17, "ε2": 19}, "interband_ε2": {"0.5 eV": 131, "0.75 eV": 77, "1 eV": 51, "1.25 eV": 41, "1.5 eV": 29, "2 eV": 18, "3 eV": 8.3, "5 eV": 4.8}, "plasmonic_quality_−ε1/ε2_at_633_nm": 0.88, "colour_CIELAB": {"L*": 88, "a*": -1, "b*": 3, "C*": 3}, "sunlight_absorbed_by_an_opaque_piece_percent": 25, "daylight_through_a_10_nm_film_percent": 22, "width_of_hyperbolic_range_eV": 0.0, "absorption_of_a_small_sphere_in_water_um2_per_um3": {"400 to 700 nm": 16, "700 to 1350 nm": 2.8}, "mean_interband_ε2_from_800_to_2500_nm": 60}, "ground_state": {"method": "r²SCAN", "program": "dft", "energy_above_hull_meV_per_atom": 53, "magnetic_order": "none"}, "notes_on_the_results": {"notes": ["The free electrons' plasma energy is 5.77 eV (5.9 along b, 5.7 at 7° from c and 5.7 nearly perpendicular to the bc plane). The mean ε₁ first rises through zero at 10.35 eV, but with an ε₂ of 2.3 that is too damped to count as a plasmon. With such a loss a zero counts only if its width is under a fifth of its energy, and this one's width is more than that energy. The mean ε has no plasmon up to 22 eV.", "The mean ε₂ of the transitions between bands is already over 1 at 0.3 eV, the lowest energy that is looked at, so no onset is given.", "At 633 nm, depending on the polarisation, the reflectance runs from 70 to 76%, a contrast of 6 points.", "The absorption of a small sphere of it in water has no strong, clear peak between 0.5 and 5 eV, but rises to 92 μm² per μm³ by 5 eV. The sphere's plasmon needs ε₁ near −3.5 and a small ε₂."]}, "run_times": {"this_property": ["r²SCAN single point with independent-particle optics (11 atoms, 336 k-points, 155 bands, k·p interpolation between the k-points): 88 s on 16 vCPUs (AMD EPYC)."]}}